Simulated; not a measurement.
{"formula": "LiAg2PuO4", "space_group": "P2/m", "property": "effective masses", "method": {"name": "r²SCAN without spin–orbit coupling or phonons, as the bare bands' conductivity masses, averaged over each edge's carriers at 300 K", "program": "The DFT code and BoltzTraP2 26.3.1"}, "notes": ["A carrier's mass is the harmonic mean over directions.", "The distance to the next band is the least at one k-point, among the states within 0.1 eV of the edge.", "The moments are held in their order, which a real crystal may have lost at 300 K. Another order, even of nearly the same energy, can halve or double a heavy mass.", "Values are capped at 50 mₑ. A heavier mass is only rough, and the interpolation's noise can make it far too light.", "In reality an actinide's 5f bands are much changed by spin–orbit coupling and by correlation, which are left out, so the figures for any edge that is made of them are only a rough guide.", "The remaining notes are on the crystal's structure and ground state.", "A partly filled 5f shell has several states in r²SCAN, and a calculation can end in one that is up to 0.1 eV per atom above the lowest, with another gap and another ranking of the magnetic orders.", "r²SCAN puts the filled 5f levels of plutonium too high and the empty ones too low, so the real gap may be much wider than r²SCAN's, as it was by 1.5 to 2 eV in our tests of three dioxides.", "r²SCAN can choose the wrong magnetic order, or give one to a crystal that really has none."], "caution": "Some of these results are doubtful; see the notes after them.", "structure": {"cell": {"a": 5.21, "b": 3.527, "c": 6.559, "beta": 107.63}, "sites": [["Li", "1a", 0, 0, 0], ["Ag", "1f", 0, 0.5, 0.5], ["Ag", "1g", 0.5, 0, 0.5], ["Pu", "1e", 0.5, 0.5, 0], ["O", "2m", 0.3972, 0, 0.1715], ["O", "2n", 0.1158, 0.5, 0.83]], "relaxed_in": "r²SCAN", "starting_structure": "a calculated one from the Alexandria database"}, "values": {"electron_mass_mₑ": 8.0, "electron_masses_by_direction_mₑ": {"along a": 3.0, "along b": 29, "normal to the ab plane": "over 50"}, "electron_density_of_states_mass_mₑ": 8.0, "effective_density_of_conduction_states_at_300_K_per_cm3": 5.7e+20, "distance_to_the_next_conduction_band_of_its_spin_eV": 0.35, "hole_mass_mₑ": 3.5, "hole_masses_by_direction_mₑ": {"along b": 1.6, "along a": 5.3, "normal to the ab plane": 17}, "hole_density_of_states_mass_mₑ": 3.4, "effective_density_of_valence_states_at_300_K_per_cm3": 1.6e+20, "distance_to_the_next_valence_band_of_its_spin_eV": 0.2}, "ground_state": {"method": "r²SCAN", "program": "dft", "energy_above_hull_meV_per_atom": 28, "magnetic_order": "antiferromagnetic"}, "notes_on_the_results": {"notes": ["Electrons: 3.02 mₑ along a, 29.4 along b and 84 normal to the ab plane, with a harmonic mean of 7.96. Their density-of-states mass, with all bands and valleys, is 8.04 mₑ. At the edge's own wavevector, the next band of its spin lies 0.49 eV higher. Among the states within 0.1 eV of the edge, that vertical distance falls to about 0.35 eV.", "The gap of these bands, 1.00 eV, is well under HSE06's, 2.50, so their edges may be other states than the real ones, or have other shapes.", "The magnetic cell is twice as large as the crystal's primitive cell. That folds the bands, so the next band can be the same one, brought from another wavevector.", "The remaining notes are on the crystal's structure and ground state.", "The ground state's moments on plutonium are the spins alone, without the orbital moments that spin–orbit coupling brings. The real moments on plutonium, and their order, may be quite different, or they may vanish."], "on_the_method": {"known_error": "We have no test on magnets or on bands as narrow as its electrons' and holes', whose masses depend strongly on the functional, and whose real carriers often hop as small polarons."}}, "run_times": {"this_property": ["r²SCAN single point with band energies, 5 runs (16 atoms, 168 k-points, spin-polarised): from 35 s (bands at 78 k-points) to 2.4 min (bands at 320 k-points) on 16 vCPUs (Intel Xeon), summing to 6.7 min.", "BoltzTraP2, band interpolation and Boltzmann transport (16 atoms, 12 bands, 415 irreducible k-points): 11 s on 4 vCPUs (AMD EPYC).", "Together these used 1.8 vCPU-hours."]}}